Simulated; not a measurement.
{"formula": "Pt3TeS8", "space_group": "R-3m", "property": "phonon spectrum", "method": {"name": "harmonic phonons by finite displacements in r²SCAN+rVV10", "program": "Our DFT code for the forces and phonopy 4.13 for the interpolation, with our own scripts for the force constants and sums", "known_error": "In our tests of r²SCAN, 11 of 136 crystals with a measured structure had an imaginary mode, and in 7 crystals whose lowest mode was at 20i to 73i cm⁻¹, VASP's lay within 9 cm⁻¹ of it."}, "notes": ["The force constants are from frozen waves at 4 distinct wavevectors, on a superlattice that is at least 14 Å across.", "The LO–TO splitting is from Born charges and ε∞ found by perturbation theory in our DFT code with r²SCAN.", "The zone's boundary is listed only where a wave doubles the cell.", "A negative frequency is an imaginary one.", "Wavevectors q are in the reciprocal axes of the conventional cell.", "The values leave out spin–orbit coupling.", "The remaining notes are on the crystal's structure and ground state.", "Without spin–orbit coupling, a narrow gap in r²SCAN+rVV10 of a compound of Sb, Te, Hg or Tl can be too wide as well as too narrow."], "caution": "Some of these results are doubtful; see the notes after them.", "structure": {"cell": {"a": 7.125, "c": 17.162}, "sites": [["Pt", "9d", 0.5, 0, 0.5], ["Te", "3b", 0, 0, 0.5], ["S", "6c", 0, 0, 0.2389], ["S", "18h", 0.1519, 0.8481, 0.0866]], "relaxed_in": "r²SCAN+rVV10", "starting_structure": "a calculated one from the Alexandria database"}, "values": {"has_imaginary_modes": true, "most_imaginary_frequency_cm-1": -16, "most_imaginary_at": "q = (1/2, 0, 1/2)", "highest_frequency_cm-1": 343, "optical_frequencies_at_gamma_cm-1": [87, 101, 101, 109, 113, 113, 162, 176, 176, 213, 213, 213, 264, 264, 265, 268, 270, 270, 279, 279, 281, 281, 284, 295, 295, 310, 312, 312, 318, 323, 328, 328, 338], "frequencies_at_zone_boundary_cm-1": {"q = (1/2, 0, 1/2)": [-16, 54, 70, 71, 71, 92, 113, 118, 133, 140, 140, 174, 186, 218, 245, 264, 272, 272, 274, 278, 282, 286, 290, 290, 290, 295, 299, 299, 306, 308, 311, 316, 323, 330, 333, 343], "q = (0, 0, 3/2)": [21, 21, 43, 95, 106, 108, 108, 112, 112, 169, 174, 174, 207, 207, 221, 268, 270, 270, 270, 272, 272, 274, 274, 274, 281, 281, 299, 299, 304, 312, 312, 321, 324, 324, 326, 332], "q = (0, 1/2, 1)": [24, 60, 73, 73, 74, 101, 111, 112, 132, 138, 144, 175, 187, 221, 236, 271, 271, 272, 275, 277, 283, 284, 289, 291, 292, 292, 298, 302, 302, 304, 309, 313, 322, 328, 333, 342]}, "dispersion_cm-1": {"(ζ, 0, 0)": {"ζ = 0": [0, 0, 0, 87, 101, 101, 109, 113, 113, 162, 176, 178, 213, 213, 226, 264, 264, 265, 267, 270, 270, 279, 281, 281, 281, 284, 295, 299, 310, 313, 318, 318, 323, 328, 328, 338], "ζ = 1/4*": [-17, 34, 62, 69, 90, 96, 102, 118, 120, 158, 164, 168, 199, 216, 232, 266, 267, 268, 270, 274, 281, 282, 284, 285, 290, 290, 292, 302, 310, 312, 314, 316, 318, 329, 334, 339], "ζ = 3/4*": [24, 37, 65, 76, 95, 98, 102, 118, 119, 159, 162, 170, 202, 212, 227, 265, 269, 271, 273, 276, 280, 280, 284, 287, 288, 288, 291, 301, 309, 310, 310, 313, 321, 327, 333, 338], "ζ = 3/2": [24, 60, 73, 73, 74, 101, 111, 112, 132, 138, 144, 175, 187, 221, 236, 271, 271, 272, 275, 277, 283, 284, 289, 291, 292, 292, 298, 302, 302, 304, 309, 313, 322, 328, 333, 342]}, "(ζ, ζ, 0)": {"ζ = 0": [0, 0, 0, 87, 101, 101, 109, 113, 113, 162, 176, 178, 213, 213, 226, 264, 264, 265, 267, 270, 270, 279, 281, 281, 281, 284, 295, 299, 310, 313, 318, 318, 323, 328, 328, 338], "ζ = 1/3*": [-29, 59, 60, 90, 93, 99, 102, 121, 122, 125, 161, 161, 190, 232, 236, 269, 270, 270, 273, 275, 278, 287, 290, 292, 296, 298, 300, 302, 304, 306, 309, 313, 316, 336, 336, 337], "ζ = 1/2": [24, 60, 73, 73, 74, 101, 111, 112, 132, 138, 144, 175, 187, 221, 236, 271, 271, 272, 275, 277, 283, 284, 289, 291, 292, 292, 298, 302, 302, 304, 309, 313, 322, 328, 333, 342]}, "(0, 0, ζ)": {"ζ = 0": [0, 0, 0, 88, 101, 101, 109, 113, 113, 163, 176, 176, 213, 213, 213, 264, 264, 265, 267, 270, 270, 279, 279, 281, 281, 284, 295, 295, 310, 313, 313, 319, 324, 328, 328, 338], "ζ = 3/4*": [15, 15, 30, 92, 105, 105, 108, 112, 112, 166, 175, 175, 210, 210, 217, 266, 266, 266, 267, 271, 271, 277, 277, 280, 281, 281, 297, 297, 307, 312, 312, 321, 324, 327, 327, 336], "ζ = 3/2": [21, 21, 43, 95, 106, 108, 108, 112, 112, 169, 174, 174, 207, 207, 221, 268, 270, 270, 270, 272, 272, 274, 274, 274, 281, 281, 299, 299, 304, 312, 312, 321, 324, 324, 326, 332]}}, "density_of_states": {"bin_width_cm-1": 20, "percent_of_modes": [1, 1, 3, 4, 5, 7, 3, 3, 4, 2, 3, 3, 0, 16, 18, 15, 9, 1], "percent_imaginary": 1.3}, "mean_frequency_cm-1": null, "zero_point_energy_meV_per_atom": null, "vibrational_entropy_J_per_K_mol_atoms": null, "isochoric_heat_capacity_J_per_K_mol_atoms": null}, "ground_state": {"method": "r²SCAN+rVV10", "program": "our DFT code", "energy_above_hull_meV_per_atom": 78, "magnetic_order": "none"}, "notes_on_the_results": {"notes": ["There are imaginary modes at 1 of the 4 wavevectors that were calculated. The lowest calculated mode is 16i cm⁻¹ at q = (1/2, 0, 1/2). It has 49% of its kinetic energy on S and 49% on Te. So the crystal would probably distort at 0 K, unless zero-point motion prevents it. Heat can make such a structure stable, which harmonic phonons can't show. The interpolation between the waves goes down to 29i cm⁻¹, which may be its own error.", "The optical frequencies at Γ are without the shift of the longitudinal modes, which takes none above the highest.", "The sums over the modes don't count as values, since they need every mode to be real. With every imaginary mode, which is 1.3% of all, taken as a real one of the same size, the sums over the zone give a mean frequency of 225 cm⁻¹, a zero-point energy of 41.8 meV per atom, and at 298 K an entropy of 28.3 and a heat capacity of 22.3 J/(K·mol of atoms). The lowest gap in the spectrum runs from 178 to 186 cm⁻¹.", "The dispersion's lines are in the reciprocal axes of the conventional cell, and run from Γ up to the wave that doubles the primitive cell. A point with * is interpolated, which is least sure for the lowest branches, and can make a real mode imaginary. At ζ = 0 the longitudinal modes have their shift for that direction. A mode with * that lies below the lowest calculated one may be the interpolation's own error. Here the interpolation may well make the lowest modes too soft.", "The remaining notes are on the crystal's structure and ground state.", "The crystal's relaxation began in space group C2/m with 12 atoms in the primitive cell, and ended within 0.03 Å of the higher symmetry of space group R-3m."]}, "run_times": {"this_property": ["Our DFT code, r²SCAN+rVV10 single point (12 atoms, 6×6×6 k-mesh): 16 s on 4 vCPUs (AMD EPYC).", "Our DFT code, r²SCAN+rVV10 single point, 40 runs: from 11 s (12 atoms, 6×6×6 k-mesh) to 52 s (24 atoms, 108 k-points) on 16 vCPUs, summing to 19 min.", "Our DFT code, r²SCAN DFPT permittivity and Born charges with their ground state (12 atoms, 162 k-points, 9×9×9 k-mesh for the density and further k-points of its own for the field's response): 3.0 min on 16 vCPUs (Intel Xeon).", "phonopy, phonon spectrum and thermal properties from given force constants (12 atoms): 3 s on 4 vCPUs (Intel Xeon).", "phonopy, phonon density of states from given force constants (12 atoms): 2 s on 4 vCPUs (Intel Xeon).", "phonopy, phonon dispersion from given force constants (12 atoms): 1 s on 4 vCPUs (Intel Xeon).", "Together these used 5.8 vCPU-hours."]}}